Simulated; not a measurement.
{"formula": "Zr2IrSi", "space_group": "P2_1/m", "property": "relaxed structure and formation energy", "method": {"name": "r²SCAN", "program": "dft", "known_error": "On alloys and other crystals with few anions or none in our tests, it missed measured formation enthalpies by 0.05 eV per atom and volumes by 1.5% on average. Its competing phases and elements may have used any of our builds. Put on one zero, their energies agreed within 0.13 meV per atom in nine of ten, but about one magnetic run in fifty ended in another state."}, "notes": ["A learned potential took the relaxation's first steps, and DFT finished it. No distortion of lower symmetry was looked for, except any that an order of spins or orbitals brings, so the crystal may be unstable against one.", "The values with spin–orbit coupling rest on a further run, with no atom moved. All the others leave it out.", "The hull is built from a list of measured and predicted phases of these elements, in the same method. Most of those were relaxed by a learned potential and then loosely by DFT, which in a few left the potential's cell as it was.", "In our tests the cohesive energies of 22 transition metals missed by 0.4 eV per atom on average, and a compound carries its elements' errors in proportion.", "The states at the Fermi level are averaged over about 0.1 eV.", "A label such as Zr1 counts that element's sites, in the structure's order.", "The formation energy is relative to ω-Zr (lower in r²SCAN than its usual form), fcc Ir and diamond Si.", "Our list of phases has no other structure of this formula, so none was compared."], "structure": {"cell": {"a": 5.417, "b": 3.917, "c": 7.547, "beta": 110.63}, "sites": [["Zr", "2e", 0.1991, 0.25, 0.4166], ["Zr", "2e", 0.7298, 0.25, 0.935], ["Ir", "2e", 0.1366, 0.25, 0.7881], ["Si", "2e", 0.6265, 0.25, 0.2901]], "relaxed_in": "r²SCAN", "before_relaxation": {"source": "a calculated one from the Alexandria database", "space_group": "P2_1/m", "cell": {"a": 5.451, "b": 3.901, "c": 7.595, "beta": 110.91}, "sites": [["Zr", "2e", 0.2039, 0.25, 0.4179], ["Zr", "2e", 0.7287, 0.25, 0.9327], ["Ir", "2e", 0.1385, 0.25, 0.7912], ["Si", "2e", 0.6277, 0.25, 0.2919]]}}, "values": {"formation_energy_eV_per_atom": -0.944, "energy_above_hull_meV_per_atom": 67, "cohesive_energy_eV_per_atom": 6.74, "band_gap_eV": 0.0, "states_at_fermi_level_per_eV_per_atom": 0.85, "unenhanced_sommerfeld_coefficient_mJ_per_K2_per_mol_of_atoms": 2.0, "density_g_per_cm3": 8.92, "volume_Å3_per_atom": 18.74, "magnetic_order": "none", "formation_energy_with_spin_orbit_eV_per_atom": -0.95, "band_gap_with_spin_orbit_eV": 0.0, "states_at_fermi_level_with_spin_orbit_per_eV_per_atom": 0.79, "dimensions_of_bonding": 3, "is_polar": false, "nearest_neighbours_Å": {"Ir–Si": 2.52, "Zr–Ir": 2.75}, "neighbours": {"Zr1": "3 Ir (2 at 2.75 and 1 at 2.94 Å), 4 Si (1 at 2.80, 2 at 2.86 and 1 at 2.91 Å) and 7 Zr (2 at 3.43, 2 at 3.46 and 3 at 3.63 Å)", "Zr2": "4 Ir (2 at 2.77, 1 at 2.79 and 1 at 3.01 Å), 3 Si (2 at 2.85 and 1 at 2.92 Å) and 7 Zr at 3.37 to 3.63 Å", "Ir": "2 Si at 2.52 Å and 7 Zr at 2.75 to 3.01 Å", "Si": "2 Ir at 2.52 Å (102° apart) and 7 Zr at 2.80 to 2.92 Å"}, "shortest_distances_of_other_pairs_Å": {"Ir–Ir": 3.92, "Si–Si": 3.92}, "lowest_mixture_of_other_formulas": [{"formula": "Zr3Si2", "space_group": "P4/mbm", "share_of_atoms": 0.417, "formation_energy_eV_per_atom": -0.928, "structure_is_from": "the Materials Project"}, {"formula": "ZrIr", "space_group": "Cmcm", "share_of_atoms": 0.333, "formation_energy_eV_per_atom": -0.972, "structure_is_from": "the Materials Project"}, {"formula": "ZrIrSi", "space_group": "Pnma", "share_of_atoms": 0.25, "formation_energy_eV_per_atom": -1.2, "structure_is_from": "the Materials Project"}], "energy_above_that_mixture_meV_per_atom": 67}, "notes_on_the_results": {"notes": ["No lower state came from starting with parallel or opposed spins."]}, "run_times": {"relaxation_and_ground_state": ["The learned potential PET-MAD, first guess at the structure, which DFT may not use (8 atoms): 11 s on 4 vCPUs (AMD EPYC).", "r²SCAN single point, 15 runs (8 atoms): from 8 s (240 k-points, light settings) to 39 s (240 k-points, spin-polarised, light settings) on 4 vCPUs, summing to 4.6 min.", "r²SCAN single point, 3 runs: from 9 s (8 atoms, 630 k-points) to 20 s (16 atoms, 120 k-points, spin-polarised, light settings) on 16 vCPUs, summing to 38 s.", "r²SCAN relaxation (8 atoms, 240 k-points, 7 steps): 18 s on 16 vCPUs (Intel Xeon).", "r²SCAN single point with band energies (8 atoms, 288 k-points, bands at 416 k-points): 12 s on 16 vCPUs (Intel Xeon).", "r²SCAN single point with density of states (8 atoms, 150 k-points, 1,200-point k-mesh for the density of states): 7 s on 16 vCPUs (AMD EPYC).", "r²SCAN+SOC single point with density of states (8 atoms, 150 k-points, 1,200-point k-mesh for the density of states): 45 s on 16 vCPUs (Intel Xeon).", "Together these used 51 vCPU-minutes."]}}